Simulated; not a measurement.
{"formula": "Sr2CoTiO6", "space_group": "Fm-3m", "property": "effective masses", "method": {"name": "r²SCAN+U without spin–orbit coupling or phonons, as the bare bands' conductivity masses, averaged over each edge's carriers at 300 K", "program": "The DFT code and BoltzTraP2 26.3.1", "known_error": "We have no test on magnets, whose masses depend strongly on the functional and the U."}, "notes": ["The distance to the next band is the least at one k-point, among the states within 0.1 eV of the edge.", "The masses are averaged over magnetic domains.", "The moments are held in their order, which a real crystal may have lost at 300 K. Another order, even of nearly the same energy, can halve or double a heavy mass.", "These masses can depend strongly on the U, and with the same U two codes differed by a quarter in one of our tests. Real carriers in such a crystal may hop as small polarons, which are left out.", "The remaining notes are on the crystal's structure and ground state.", "In our tests on oxides, the gap in r²SCAN with a U missed measured ones by 0.5 eV on average, and was about as often too wide as too narrow.", "r²SCAN+U can choose the wrong magnetic order, or give one to a crystal that really has none."], "caution": "Some of these results are doubtful; see the notes after them.", "structure": {"cell": {"a": 7.657}, "sites": [["Sr", "8c", 0.25, 0.25, 0.25], ["Co", "4a", 0, 0, 0], ["Ti", "4b", 0.5, 0.5, 0.5], ["O", "24e", 0.2455, 0, 0]], "relaxed_in": "r²SCAN+U (U = 2.3 eV on Co and 1.4 eV on Ti)", "starting_structure": "a calculated one from the Alexandria database"}, "values": {"electron_mass_mₑ": 2.4, "electron_density_of_states_mass_mₑ": 2.1, "effective_density_of_conduction_states_at_300_K_per_cm3": 7.7e+19, "distance_to_the_next_conduction_band_of_its_spin_eV": 0.09, "hole_mass_mₑ": 1.8, "hole_density_of_states_mass_mₑ": 4.1, "effective_density_of_valence_states_at_300_K_per_cm3": 2.1e+20, "distance_to_the_next_valence_band_of_its_spin_eV": 0.0}, "ground_state": {"method": "r²SCAN+U", "program": "dft", "energy_above_hull_meV_per_atom": 39, "magnetic_order": "antiferromagnetic"}, "notes_on_the_results": {"notes": ["The gap of these bands, 0.95 eV, is well under HSE06's, 1.92, but HSE06 can overstate the gaps of such compounds, so either may be the nearer.", "The magnetic cell is twice as large as the crystal's primitive cell. That folds the bands, so the next band can be the same one, brought from another wavevector."]}, "run_times": {"this_property": ["r²SCAN+U single point with band energies, 5 runs (20 atoms, 256 k-points, spin-polarised): from 37 s (bands at 78 k-points) to 3.5 min (bands at 320 k-points) on 16 vCPUs (AMD EPYC), summing to 6.7 min.", "BoltzTraP2, band interpolation and Boltzmann transport (20 atoms, 18 bands, 591 irreducible k-points): 16 s on 4 vCPUs (AMD EPYC).", "Together these used 1.8 vCPU-hours."]}}